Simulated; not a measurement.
{"material": "amorphous C₅₉Si₄₁ at 2.164 g/cm³", "family": "covalent amorphous films", "design": {"base": "Si", "second": "C", "second_percent": 59, "third": null, "third_percent": 0, "fourth": null, "fourth_percent": 0, "packing": 81}, "method": "VASP, version 6.6.1. Learned potentials (NEP89, and with Si also a NEP fitted to PBEsol) cool six melts of 100 to 155 atoms at the design's density, with springs that keep H₂, N₂ and O₂ from forming, and with Si also keep O from bonding to C or H. Each melt is cooled at four rates, and PET-MAD anneals the lowest in energy of those with no crystallites or stacked layers, so a design can end amorphous only because it was cooled faster. r²SCAN+rVV10 (PAW, one k-point) relaxes each glass's atoms at 0 K, and gives its stresses under strains of 1.5%, in which the potential proposes how the ions follow. Directions in which it slides are pinned, which can raise a modulus and lower κ, and a cell over 1.6 times as stiff as the median is left out. On four cells, r²SCAN gives the spectrum of independent electrons, whose empty bands are raised by HSE06's shift, and a finite field gives ε∞ and the Born charges, for κ. Where those miss their sum rule by over 0.015 e an atom the field is run again, and one that stays over 0.1 is left out. The index is from that ε∞, with the spectrum's dispersion. A cell has no ε∞ where its r²SCAN gap at the field's one k-point is under 0.25 eV, or where ε∞ differs by over 1.4 times between axes, is over 20, or lies far above its own spectrum's sum. Each cell's numbers of atoms are rounded so that it has an even number of electrons. The random starts are fixed, so a design always gives the same cells, and designs a point or two apart often share some.", "check_against_measurements": {"summary": "Against measurements on deposited films, at their measured densities, this method's mean error, and its root-mean-square error in a change, were: Young's modulus 15% high and 31% (9 cases, and 4 with no value); index 31% high and 76% (10 cases, and 7 with no value); dielectric constant κ 4% low and 23% (13 cases, and 1 with no value). Over amorphous materials of all sorts, they were 1% high and 2% for 50 bond lengths, and 1% high and 13% for 53 coordination numbers. The index did no better than predicting no change. No formation energy or thermal conductivity was compared.", "properties": {"Young's modulus": {"bar": "missed, with an error in a change of 31%, against a bar of 22% and 143% for predicting no change", "least_change_taken_as_resolved": "37%"}, "dielectric constant κ": {"bar": "missed, with an error in a change of 23%, against a bar of 15% and 40% for predicting no change", "least_change_taken_as_resolved": "27%"}, "mean bond length": {"bar": "missed, with an error in a change of 2.7% among films, against a bar of 2% and 22% for predicting no change", "least_change_taken_as_resolved": "4%"}, "mean coordination number": {"bar": "missed, with an error in a change of 13% (15% among films), against a bar of 10% and 69% for predicting no change", "least_change_taken_as_resolved": "17%"}}, "failed": {"refractive index": "an error in a change of 76%, against a bar of 3.5% and 18% for predicting no change"}}, "no_result": "Too few cells gave a relaxed glass. At this density 5 of the 6 melts ended with a large hole, or with no network that runs through the cell in all three directions, and are left out. Cell 4 gave no response to a field. Its gap in r²SCAN is under 0.25 eV, which is too narrow for a finite field.", "run_times": ["melt and quenches on learned NEPs in LAMMPS, and an anneal on PET-MAD-S 1.6, 6 runs (100 atoms): 2,636 to 6,115 s each on 4 vCPUs (AMD EPYC, Intel Xeon).", "r²SCAN+rVV10 relaxation in VASP (100 atoms): 580 s on 16 vCPUs (AMD EPYC).", "a step, with no result: 69 s on 16 vCPUs (AMD EPYC).", "r²SCAN+rVV10 elastic constants in VASP (100 atoms): 816 s on 16 vCPUs (Intel Xeon).", "HSE06 levels in VASP (100 atoms): 650 s on 16 vCPUs (AMD EPYC).", "r²SCAN optical spectrum in VASP (100 atoms): 569 s on 16 vCPUs (AMD EPYC)."]}